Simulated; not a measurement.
{"formula": "C16H8F6O6S2", "space_group": "P-1", "property": "orbital make-up of the electronic states", "method": {"name": "r²SCAN+rVV10, with Löwdin's projections of the states", "program": "our DFT code", "known_error": "In our tests on 61 crystals, our DFT code and VASP agreed within 0.05 eV on a centre and 1 point on a share nine times in ten, but another choice of orbitals often changes a share by 10 to 60% of itself, and typically moves a centre by 0.1 eV, or by 0.3 for an early metal's d and 0.7 for a metal's p."}, "notes": ["Our DFT code projects the states on free atoms' orbitals, made orthogonal by Löwdin's method, and our own script averages over energy, so counts and shares are approximate.", "A shell's centre is the mean energy of the middle 80% of its filled states, over all its element's atoms, and its marks are the means around their 10% and 90% points. Its count includes its share of the bonds, so a formally empty shell has one too.", "Energies are from the valence-band top, and states are counted down to −12 eV. A shell may have gaps between its marks, so its centre is a mean and needn't be a level. Weight in a distant band can pull a mark far out, and the centre too.", "The shares of the highest filled and the lowest empty state are means over any states that are degenerate with them. Those within 0.3 eV can differ, since a flatter band nearby can outweigh that state.", "The rest of the states lies in shells that aren't named, such as most elements' outer s, or in no orbital, as between the atoms."], "caution": "Some of these results are doubtful; see the notes after them.", "values": {"filled_shells": {"C 2p": {"electrons_per_atom": 2.5, "centre_eV": -5.48, "lower_mark_eV": -10.4, "upper_mark_eV": -1.6}, "H 1s": {"electrons_per_atom": 0.7, "centre_eV": -6.23, "lower_mark_eV": -9.9, "upper_mark_eV": -3.6}, "O 2p": {"electrons_per_atom": 4.5, "centre_eV": -5.4, "lower_mark_eV": -8.8, "upper_mark_eV": -3.6}, "S 3p": {"electrons_per_atom": 1.3, "centre_eV": -8.24, "lower_mark_eV": -11.6, "upper_mark_eV": -5.4}, "F 2p": {"electrons_per_atom": 4.9, "centre_eV": -7.59, "lower_mark_eV": -11.1, "upper_mark_eV": -5.7}}, "shares_within_0.3_eV_of_the_valence_band_top_percent": {"C 2p": 96, "O 2p": 2, "the rest": 1}, "shares_within_0.3_eV_of_the_conduction_band_bottom_percent": {"C 2p": 95, "O 2p": 1, "the rest": 4}, "shares_of_the_highest_filled_state_percent": {"C 2p": 96, "O 2p": 2, "the rest": 1}, "shares_of_the_lowest_empty_state_percent": {"C 2p": 94, "O 2p": 1, "the rest": 4}}, "structure": {"cell": {"a": 5.689, "b": 8.522, "c": 9.671, "alpha": 68.67, "beta": 73.46, "gamma": 76.16}, "sites": [["C", "2i", 0.0215, 0.2138, 0.1802], ["C", "2i", 0.0544, 0.229, 0.0254], ["C", "2i", 0.1589, 0.2924, 0.2227], ["C", "2i", 0.2247, 0.3238, 0.9195], ["C", "2i", 0.2986, 0.7816, 0.3633], ["C", "2i", 0.3332, 0.3948, 0.1127], ["C", "2i", 0.3686, 0.4135, 0.9544], ["C", "2i", 0.4672, 0.4812, 0.1545], ["H", "2i", 0.0563, 0.8327, 0.0076], ["H", "2i", 0.1154, 0.8611, 0.7364], ["H", "2i", 0.1362, 0.2799, 0.341], ["H", "2i", 0.4424, 0.4633, 0.2742], ["O", "2i", 0.2518, 0.347, 0.763], ["O", "2i", 0.2861, 0.2396, 0.5589], ["O", "2i", 0.3501, 0.0327, 0.8109], ["S", "2i", 0.369, 0.1942, 0.6961], ["F", "2i", 0.1792, 0.8914, 0.4377], ["F", "2i", 0.2088, 0.8149, 0.2411], ["F", "2i", 0.2705, 0.6244, 0.4546]], "relaxed_in": "r²SCAN+rVV10", "starting_structure": "a measured one from the Crystallography Open Database"}, "ground_state": {"method": "r²SCAN+rVV10", "program": "our DFT code", "energy_above_hull_meV_per_atom": 304, "magnetic_order": "none"}, "notes_on_the_results": {"notes": ["What a shell has below the lowest energy that is counted, as in the 2s bands of N, O and F, is left out, so its count can be short. That limit may run through a band here, so the marks and centres of C 2p, S 3p and F 2p may depend on it.", "The remaining notes are on the crystal's structure and ground state.", "In our tests on crystals of molecules, so narrow a gap in r²SCAN+rVV10 was typically 25 to 40% narrower than HSE06's, which may itself be too narrow."]}, "run_times": {"this_property": ["Our DFT code, r²SCAN+rVV10 single point with density of states (38 atoms, 60 k-points, 539-point k-mesh for the density of states): 85 s on 16 vCPUs (AMD EPYC)."]}}